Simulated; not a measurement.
{"material": "Pa-3 CuS₂(110) on Pm-3m HoRh(110)", "family": "joints between two conductors", "design": {"substrate": "HoRh", "film": "CuS2", "fit": 1}, "method": "One abrupt interface between two stoichiometric slabs in vacuum, at 0 K, with the film strained to the substrate. Indices are on the axes of each space group's standard setting. Each crystal was relaxed beforehand in r²SCAN+rVV10 in VASP. The learned potential PET-MAD ranked its faces and endings, and with D3 chose the arrangement, and but for magnetic metals and some other magnets set the film's thinning and inner displacements and each slab's far face, which DFT holds as they are. r²SCAN+rVV10 in our DFT code (PAW, 480 eV, dipole correction) relaxed up to 6 Å on each side of the interface, and the same atoms of each slab alone, for up to three pairs of endings. The values are those of the pair with the highest work of separation less the cost of its two cuts, which is the potential's less what the bare slabs gain in DFT.", "check_against_measurements": {"summary": "The works were compared with published values for 30 pairs. The 6 pairs of solid elements, whose values rest on estimated surface energies, were 0.27 J/m² off (root mean square), but the 24 of a metal on a carbide, nitride or boride, mostly measured as liquid drops and then raised by 28% (the median by which the solid metals' calculated surface energies exceed their liquids' measured surface tensions), were 1.3 J/m² too high on average, and their differences hardly beat predicting none (1.15 against 1.26 J/m²). The work functions of 41 faces, nearly all of elements, were 0.31 eV off, and 0.11 eV too low on average. Works between other compounds, and the distance, are unchecked. About a fifth of the library was added after this comparison: most of its magnets, ordered alloys and semimetals, every crystal of over 24 atoms, and those with Pr, Nd or a noble gas.", "properties": {"work of separation": {"bar": "missed, with an error in a change of 1.18 J/m², against a bar of 0.45 and 1.44 for predicting no change", "least_change_taken_as_resolved": "1.45 J/m²"}, "contact potential": {"bar": "missed, with an error in a change of 0.41 eV, against a bar of 0.30 and 0.82 for predicting no change", "least_change_taken_as_resolved": "0.45 eV"}}}, "known_limit": "Where our DFT code holds a lanthanide's 4f shell in the core, it uses pslibrary's PAW files with an added f projector. That projector was set by agreement with VASP, so a repeat in VASP isn't wholly independent.", "warnings": ["The 4f electrons of Ho are held in the core, as for a trivalent atom, by pslibrary's PAW files with an added f projector that was set by agreement with VASP.", "Nothing tests how far the two crystals would react in time, or whether this interface could be grown. Other faces, endings or oxygen contents can give very different values."], "caution": "Some of these results are doubtful; see the notes after them.", "substrate": {"formula": "HoRh", "space_group": "Pm-3m", "lattice_lengths_A": [3.374, 3.374, 3.374], "face": "(110)", "cells_in_the_ending": 1, "outer_planes_before_relaxing": "HoRh, HoRh at 2.4 Å", "on_the_relaxed_bare_face": "each element's outermost atom lies at a depth of 0.0 Å for Ho and 0.3 Å for Rh", "bare_work_function_eV": 3.75}, "film": {"formula": "CuS2", "space_group": "Pa-3", "lattice_lengths_A": [5.761, 5.761, 5.761], "face": "(110)", "cells_in_the_ending": 1, "outer_planes_before_relaxing": "S, Cu₂S₂ at 0.8 Å, S at 1.6 Å, S at 2.0 Å", "on_the_relaxed_bare_face": "each element's outermost atom lies at a depth of 0.0 Å for S and 1.1 Å for Cu", "note": "The lattice lengths are the unstrained crystal's, and the bare levels the strained film's.", "bare_work_function_eV": 5.44}, "fit": "1 cell of CuS₂(110) on 3 of HoRh(110), with [001] along [1-11], in 48.3 Å² and 66 atoms; the film is strained by +1.5% and +1.5% in the plane and −1.0% along its normal", "values": {"work_of_separation_J_per_m2": 3.63, "shortest_distance_across_A": 2.32, "contact_potential_eV": 1.69}, "standard_errors": {}, "definitions": {"work_of_separation_J_per_m2": "The energy to part the interface into two relaxed slabs, with the film still strained.", "shortest_distance_across_A": "The shortest distance between an atom of the substrate and one of the film.", "contact_potential_eV": "The film's work function less the substrate's, on the bare faces that join."}, "search": ["the learned potential PET-MAD, with D3's dispersion, relaxed 32 placings, and has a work of separation of 3.79 J/m² for this one", "HoRh ends, before relaxing and in one cell of its face, in HoRh, HoRh at 2.4 Å", "CuS₂ ends, before relaxing and in one cell of its face, in S, Cu₂S₂ at 0.8 Å, S at 1.6 Å, S at 2.0 Å", "the potential has no spin, and was given Y in place of Ho"], "other_endings": [], "bonding": "shortest distance across 2.32 Å (S–Rh, the film's atom first); contacts within 1.17 times their covalent radii and 0.7 Å of both atoms' shortest: S–Rh 10.4 per nm² at 2.32–2.56 Å, S–Ho 26.9 per nm² at 2.61–3.40 Å, Cu–Ho 8.3 per nm² at 2.83–3.33 Å", "structure": {"cell_A": [[3.374, 4.772, 0.0], [-6.748, 4.772, 0.0], [0.0, 0.0, 38.4]], "symbols": "Ho Rh Ho Rh Ho Rh Ho Rh Ho Rh Ho Rh Ho Rh Ho Rh Ho Rh Ho Rh Ho Rh Ho Rh Ho Rh Ho Rh Ho Rh S Cu Cu S S S S Cu Cu S S S S Cu Cu S S S S Cu Cu S S S S Cu Cu S S S S Cu Cu S S S", "substrate_atoms": 30, "positions_from_the_learned_potential_A": [[-3.37, 4.77, 7.58], [-1.68, 7.15, 7.85], [-3.37, 7.16, 10.07], [-1.69, 4.77, 9.98], [-3.37, 4.77, 12.48], [-1.69, 7.16, 12.48], [-3.4, 7.16, 14.94], [-1.8, 4.72, 14.89], [-2.84, 4.86, 17.85], [-2.34, 7.73, 17.35], [-3.37, 9.54, 7.58], [-5.06, 7.15, 7.85], [0.0, 2.38, 10.07], [-5.06, 4.77, 9.98], [0.0, 0.0, 12.48], [1.69, 2.39, 12.48], [-0.03, 2.55, 14.78], [-5.01, 4.76, 14.85], [0.49, 0.7, 17.37], [1.61, 3.41, 16.86], [0.0, 4.77, 7.58], [-1.68, 2.38, 7.85], [0.0, 7.16, 10.07], [1.69, 4.77, 9.98], [0.0, 4.77, 12.48], [-1.69, 2.39, 12.48], [-0.04, 7.02, 15.21], [1.79, 4.94, 14.74], [0.35, 4.28, 19.24], [-1.3, 2.78, 17.26], [-2.76, 7.06, 30.82], [-0.55, 3.0, 29.47], [-3.8, 5.36, 29.67], [1.4, 4.32, 29.91], [0.94, 6.3, 29.92], [-1.93, 8.17, 29.33], [-1.86, 4.66, 28.74], [2.85, 4.07, 27.96], [-0.49, 6.59, 27.98], [0.17, 1.63, 27.86], [-4.54, 6.48, 27.85], [-2.55, 3.65, 27.09], [0.83, 4.82, 26.77], [-3.87, 5.3, 25.9], [-0.52, 2.92, 25.92], [-1.82, 6.74, 25.95], [-2.54, 8.64, 25.94], [1.52, 5.77, 25.13], [1.53, 2.19, 24.75], [-0.54, 6.49, 23.91], [2.88, 4.11, 23.98], [-3.22, 4.1, 23.97], [-1.19, 4.12, 23.96], [0.85, 1.24, 23.08], [-2.6, 7.29, 22.76], [-0.65, 2.79, 22.14], [-3.7, 5.29, 22.06], [1.35, 4.26, 21.8], [0.72, 6.26, 21.91], [-1.81, 8.4, 21.17], [-2.07, 4.77, 20.38], [-3.66, 9.01, 20.15], [-0.79, 6.69, 20.22], [-0.72, 1.65, 19.47], [-4.2, 7.13, 18.73], [-0.25, 6.89, 17.97]], "relaxed_positions_A": [[-3.37, 4.77, 7.58], [-1.68, 7.15, 7.85], [-3.37, 7.16, 10.07], [-1.69, 4.77, 9.98], [-3.37, 4.77, 12.48], [-1.69, 7.16, 12.48], [-3.42, 7.16, 14.88], [-1.82, 4.73, 14.83], [-2.84, 4.88, 17.76], [-2.34, 7.77, 17.26], [-3.37, 9.54, 7.58], [-5.06, 7.15, 7.85], [0.0, 2.38, 10.07], [-5.06, 4.77, 9.98], [0.0, 0.0, 12.48], [1.69, 2.39, 12.48], [-0.06, 2.55, 14.75], [-5.02, 4.78, 14.81], [0.49, 0.73, 17.29], [1.63, 3.4, 16.82], [0.0, 4.77, 7.58], [-1.68, 2.38, 7.85], [0.0, 7.16, 10.07], [1.69, 4.77, 9.98], [0.0, 4.77, 12.48], [-1.69, 2.39, 12.48], [-0.07, 7.02, 15.19], [1.77, 4.93, 14.7], [0.36, 4.28, 19.16], [-1.29, 2.8, 17.21], [-2.75, 7.02, 30.78], [-0.53, 2.96, 29.43], [-3.78, 5.32, 29.63], [1.41, 4.29, 29.86], [0.95, 6.26, 29.88], [-1.92, 8.13, 29.29], [-1.85, 4.62, 28.7], [2.86, 4.03, 27.92], [-0.47, 6.55, 27.94], [0.19, 1.59, 27.82], [-4.53, 6.44, 27.81], [-2.54, 3.61, 27.05], [0.84, 4.79, 26.73], [-3.85, 5.26, 25.85], [-0.5, 2.88, 25.88], [-1.81, 6.7, 25.91], [-2.53, 8.6, 25.89], [1.54, 5.74, 25.08], [1.54, 2.16, 24.71], [-0.53, 6.47, 23.87], [2.89, 4.09, 23.95], [-3.19, 4.09, 23.91], [-1.16, 4.07, 23.89], [0.88, 1.23, 23.02], [-2.61, 7.28, 22.68], [-0.6, 2.79, 21.98], [-3.75, 5.32, 21.98], [1.34, 4.26, 21.73], [0.76, 6.27, 21.89], [-1.81, 8.39, 21.11], [-2.06, 4.8, 20.29], [-3.66, 9.01, 20.07], [-0.72, 6.69, 20.18], [-0.69, 1.66, 19.42], [-4.16, 7.15, 18.66], [-0.24, 6.91, 17.94]], "largest_force_eV_per_A": 0.023}, "notes_on_the_results": {"warnings": ["The joined cell has rearranged, moving an atom of Ho in HoRh by 2.0 Å and an atom of S in CuS₂ by 2.1 Å, and another search could end elsewhere.", "The crystals have begun to react or mix, and the values include that. These atoms have lost at least half of their shortest bonds to their own crystal, and are bonded to the other: 1 Ho of HoRh (from Rh to S), 1 S of CuS₂ (from S to Ho) and 3 S of CuS₂ (from S to Rh)."]}, "run_times": ["structure search with the learned potential PET-MAD and D3 (66 atoms): 257 s on 16 vCPUs (AMD EPYC).", "r²SCAN+rVV10 relaxation of a slab in our DFT code, 3 runs (30 to 66 atoms): 30 to 110 s each on 16 vCPUs (AMD EPYC).", "r²SCAN+rVV10 single point of a slab in our DFT code, 3 runs (30 to 66 atoms): 20 to 535 s each on 16 vCPUs (AMD EPYC)."]}